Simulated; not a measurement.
{"formula": "CsTl2LaF6", "space_group": "R3", "property": "orbital make-up of the electronic states", "method": {"name": "r²SCAN, with Löwdin's projections of the states", "program": "our DFT code", "known_error": "In our tests on 61 crystals, our DFT code and VASP agreed within 0.05 eV on a centre and 1 point on a share nine times in ten, but another choice of orbitals often changes a share by 10 to 60% of itself, and typically moves a centre by 0.1 eV, or by 0.3 for an early metal's d and 0.7 for a metal's p."}, "notes": ["Our DFT code projects the states on free atoms' orbitals, made orthogonal by Löwdin's method, and our own script averages over energy, so counts and shares are approximate.", "A shell's centre is the mean energy of the middle 80% of its filled states, over all its element's atoms, and its marks are the means around their 10% and 90% points. Its count includes its share of the bonds, so a formally empty shell has one too.", "What a shell has below the lowest energy that is counted, as in the 2s bands of N, O and F, is left out, so its count can be short.", "Energies are from the valence-band top, and states are counted down to −12 eV, or −17 for Cs 5p and Tl 6s. A shell may have gaps between its marks, so its centre is a mean and needn't be a level. Weight in a distant band can pull a mark far out, and the centre too.", "The shares of the highest filled and the lowest empty state are means over any states that are degenerate with them. Those within 0.3 eV can differ, since a flatter band nearby can outweigh that state.", "The rest of the states lies in shells that aren't named, such as most elements' outer s, or in no orbital, as between the atoms. Most metals' empty p shells aren't projected on, so their neighbours' counts and shares take in part of that weight.", "The empty d shell of Cs isn't projected on, so the other atoms' shares take in part of that weight.", "The d shell of La is wide enough to take in part of the neighbours' states, so its weight in the filled states can be too high.", "The f shell of La is empty in the free atom, so its count is mixed in from other states, and its weight in the filled states depends much on the projection.", "These states are calculated without spin–orbit coupling, which would split Cs 5p and Tl 6p.", "The remaining notes are on the crystal's structure and ground state.", "Without spin–orbit coupling, the gap in r²SCAN of a halide of Tl or Pb is typically about 10% too narrow.", "With spin–orbit coupling a gap in r²SCAN is usually too narrow, so it needn't be nearer the real one than the gap without."], "structure": {"cell": {"a": 6.98, "c": 16.564}, "sites": [["Cs", "3a", 0, 0, 0], ["Tl", "3a", 0, 0, 0.2358], ["Tl", "3a", 0, 0, 0.7416], ["La", "3a", 0, 0, 0.5175], ["F", "9b", 0.0657, 0.7257, 0.1256], ["F", "9b", 0.1037, 0.4148, 0.2838]], "relaxed_in": "r²SCAN", "starting_structure": "a calculated one from the Alexandria database"}, "values": {"filled_shells": {"Cs 5p": {"electrons_per_atom": 5.9, "centre_eV": -5.73, "lower_mark_eV": -5.8, "upper_mark_eV": -4.5}, "Tl 6s": {"electrons_per_atom": 1.9, "centre_eV": -1.99, "lower_mark_eV": -4.1, "upper_mark_eV": -0.1}, "Tl 6p": {"electrons_per_atom": 0.4, "centre_eV": -2.4, "lower_mark_eV": -4.5, "upper_mark_eV": -1.0}, "La 5d": {"electrons_per_atom": 1.0, "centre_eV": -2.76, "lower_mark_eV": -3.9, "upper_mark_eV": -2.0}, "La 4f": {"electrons_per_atom": 0.2, "centre_eV": -1.99, "lower_mark_eV": -3.0, "upper_mark_eV": -1.0}, "F 2p": {"electrons_per_atom": 5.6, "centre_eV": -2.1, "lower_mark_eV": -3.1, "upper_mark_eV": -1.3}}, "shares_within_0.3_eV_of_the_valence_band_top_percent": {"Tl 6s": 49, "F 2p": 45, "Tl 6p": 2, "La 5d": 1, "La 4f": 1, "the rest": 1}, "shares_within_0.3_eV_of_the_conduction_band_bottom_percent": {"Tl 6p": 67, "F 2p": 4, "La 5d": 3, "La 4f": 2, "Tl 6s": 1, "the rest": 23}, "shares_of_the_highest_filled_state_percent": {"Tl 6s": 54, "F 2p": 40, "Tl 6p": 3, "La 5d": 2, "the rest": 1}, "shares_of_the_lowest_empty_state_percent": {"Tl 6p": 66, "F 2p": 4, "La 5d": 3, "La 4f": 2, "the rest": 26}}, "ground_state": {"method": "r²SCAN", "program": "our DFT code", "energy_above_hull_meV_per_atom": 90, "magnetic_order": "none"}, "notes_on_the_results": {"notes": ["The highest energy at which Cs 5p holds most of the states is −5.68 eV, and the next band begins 1.45 eV above that."]}, "run_times": {"this_property": ["Our DFT code, r²SCAN single point with density of states (10 atoms, 5×5×5 k-mesh, 10×10×10 k-mesh for the density of states): 40 s on 16 vCPUs (Intel Xeon)."]}}